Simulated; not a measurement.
{"formula": "Sr2P2S6", "space_group": "P2_1/c", "property": "Seebeck coefficient against doping and temperature", "of": {"carriers": "electrons"}, "method": {"name": "Boltzmann equation at a constant relaxation time, on r²SCAN's bands with spin–orbit coupling", "program": "The DFT code and BoltzTraP2 26.3.1", "known_error": "In our only tests with gaps over 1 eV in r²SCAN, on three oxides and TiCoSb, whose gaps reach 2.2 eV, it fell short of all 14 measured coefficients, typically by a third. Our checks add no k-points between the lines that a note describes, so a value can occasionally be off by several times what they show, above all where many bands cross near an edge, as in a supercell."}, "notes": ["Each mass is that of one parabolic band with as many electrons and the same conductivity or Seebeck coefficient.", "The values without an axis are for grains of all orientations side by side. In so low a symmetry the axes are the conductivity's principal ones, which are found anew at each doping and temperature.", "While one sign of carrier conducts, the coefficient depends on how the relaxation time changes with energy, and not on its length. The second set of values has scattering in proportion to the density of states, which in doped crystals missed measurements by more, nearly always falling short, and sometimes had the wrong sign.", "Doping only moves the Fermi level in the static crystal's bands, which is crude at 10²¹ per cm³. Phonon drag and polarons are left out, and whether the crystal can be so doped or so heated isn't calculated.", "The remaining notes are on the crystal's structure and ground state.", "The gap in r²SCAN is typically 20 to 30% too narrow, by our tests."], "structure": {"cell": {"a": 6.717, "b": 7.632, "c": 11.436, "beta": 124.27}, "sites": [["Sr", "4e", 0.2092, 0.1132, 0.2493], ["P", "4e", 0.1285, 0.6071, 0.0655], ["S", "4e", 0.0894, 0.2025, 0.9415], ["S", "4e", 0.2794, 0.688, 0.9633], ["S", "4e", 0.3602, 0.5037, 0.2589]], "relaxed_in": "r²SCAN", "starting_structure": "a calculated one from the Materials Project"}, "values": {"net_doping_per_cm3": [1e+18, 1e+19, 1e+20, 1e+21], "seebeck_coefficient_microvolt_per_K": {"300 K": [-591, -394, -203, -79], "600 K": [-691, -493, -298, -125], "900 K": [-741, -543, -346, -157]}, "seebeck_coefficient_with_scattering_by_density_of_states_microvolt_per_K": {"300 K": [-546, -348, -153, -12], "600 K": [-622, -424, -228, -55], "900 K": [-676, -478, -281, -96]}, "seebeck_coefficient_by_axis_microvolt_per_K": {"best conducting": {"300 K": [-585, -387, -197, -74], "600 K": [-682, -484, -290, -118], "900 K": [-732, -534, -337, -148]}, "second": {"300 K": [-608, -410, -219, -79], "600 K": [-704, -506, -310, -131], "900 K": [-753, -555, -357, -168]}, "third": {"300 K": [-606, -408, -218, -97], "600 K": [-714, -516, -322, -145], "900 K": [-765, -567, -369, -179]}}, "conductivity_over_relaxation_time_1e18_per_ohm_m_s": {"300 K": [0.02, 0.2, 2.0, 15], "600 K": [0.016, 0.16, 1.6, 13], "900 K": [0.012, 0.12, 1.2, 10]}, "conductivity_over_relaxation_time_by_axis_1e18_per_ohm_m_s": {"best conducting": {"300 K": [0.043, 0.43, 4.1, 30], "600 K": [0.032, 0.32, 3.1, 24], "900 K": [0.023, 0.23, 2.2, 18]}, "second": {"300 K": [0.011, 0.11, 1.1, 9.9], "600 K": [0.0098, 0.098, 0.97, 8.2], "900 K": [0.0079, 0.079, 0.77, 6.7]}, "third": {"300 K": [0.0068, 0.069, 0.69, 6.7], "600 K": [0.0064, 0.063, 0.63, 5.8], "900 K": [0.0054, 0.054, 0.53, 4.8]}}, "fermi_level_above_the_conduction_band_bottom_eV": {"300 K": [-0.12, -0.06, 0.01, 0.13], "600 K": [-0.29, -0.18, -0.05, 0.1], "900 K": [-0.5, -0.32, -0.14, 0.06]}, "conductivity_mass_in_electron_masses": {"300 K": [1.4, 1.4, 1.4, 1.8], "600 K": [1.8, 1.8, 1.8, 2.2], "900 K": [2.3, 2.3, 2.4, 2.8]}, "seebeck_mass_in_electron_masses": {"300 K": [2.1, 2.1, 2.1, 2.7], "600 K": [2.3, 2.3, 2.3, 2.4], "900 K": [2.3, 2.3, 2.3, 2.2]}, "highest_power_factor_over_relaxation_time_1e10_W_per_m_K2_s": {"300 K": 9.7, "600 K": 21, "900 K": 25}, "doping_at_that_power_factor_per_cm3": {"300 K": 8e+20, "600 K": 6e+20, "900 K": 7e+20}, "seebeck_coefficient_at_that_power_factor_microvolt_per_K": {"300 K": -87, "600 K": -162, "900 K": -184}, "with_a_coefficient_of_at_least_100_microvolt_per_K": {"highest_power_factor_over_relaxation_time_1e10_W_per_m_K2_s": {"300 K": 9.5}, "doping_at_that_power_factor_per_cm3": {"300 K": 5e+20}, "seebeck_coefficient_at_that_power_factor_microvolt_per_K": {"300 K": -101}}, "gap_of_these_bands_eV": 3.55}, "ground_state": {"method": "r²SCAN", "program": "dft", "energy_above_hull_meV_per_atom": 0, "magnetic_order": "none"}, "notes_on_the_results": {"notes": ["The bands have a gap of 3.55 eV, against a gap of 3.55 eV without spin–orbit coupling.", "Within 0.3 eV of their bottom, the conduction bands have minima at the zone-boundary point k = (0.5, 0, 0) (one valley), at the zone-boundary point k = (0.5, 0.5, 0) (one valley, 0.12 eV higher), at Γ (one valley, 0.13 eV higher) and at Γ (one valley, 0.21 eV higher). Here k is in the reciprocal axes of the conventional cell. Valleys with a barrier of under 15 meV between them count as one. Where two bands cross, the interpolation can make the crossing look like a valley.", "The sums count the calculated bands' states within 1.2 eV of the band edges, with BoltzTraP2's limit on the Fermi function's argument (fd._FD_XMAX) set to 60. For the second set, our script finds the mean squared velocity at each energy in bins of 0.005 meV, on up to eight randomly shifted k-meshes.", "BoltzTraP2 interpolated the bands from 399 k-points that symmetry leaves distinct, and misses further points near the edges by about 1 meV. The crystal's lattice planes lie up to 9.5 Å apart, so each k-point near a band edge was put on a line of 12 across the zone, at right angles to those planes. As a check, the sums were repeated with lines of half as many, and with a Fourier series that is smoother from one line to the next, each time with other random shifts. That changes the given tables of Seebeck coefficients and conductivities by 3% or less, with a coefficient's size taken as at least 86 μV/K and at most 500.", "The highest power factor is sought among the dopings of 10¹⁷ to 10²¹ per cm³ that give the coefficient the carriers' own sign, and leave the Fermi level within 0.5 eV of the gap. At 300 K its coefficient is under 100 μV/K in size, so the carriers' own conduction of heat would leave a poor thermoelectric."]}, "run_times": {"this_property": ["r²SCAN+SOC single point with band energies, 4 runs (20 atoms, 24 k-points): from 64 s (bands at 32 k-points) to 3.5 min (bands at 134 k-points) on 16 vCPUs, summing to 7.0 min.", "r²SCAN+SOC single point with band energies (20 atoms, 24 k-points, bands at 8 k-points): 26 s on 4 vCPUs (AMD EPYC).", "BoltzTraP2, band interpolation and Boltzmann transport, 3 runs (20 atoms, 23 bands): from 23 s (219 irreducible k-points) to 25 s (399 irreducible k-points) on 4 vCPUs (AMD EPYC), summing to 71 s.", "BoltzTraP2, band interpolation and search for valleys (20 atoms, 23 bands, 138 irreducible k-points): 3 s on 4 vCPUs (AMD EPYC).", "Together these used 2.0 vCPU-hours."]}}